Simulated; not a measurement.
{"formula": "SrSnF6", "space_group": "Fm-3m", "property": "Raman spectrum", "method": {"name": "harmonic modes at Γ, from force constants, Born charges and Raman tensors by perturbation theory in r²SCAN, with Placzek's formula for a powder's areas at 532 nm and 300 K, off resonance", "program": "The DFT code, with our own scripts for the modes, their symmetries and their areas", "known_error": "In our tests on 40 insulators, half of 110 measured Raman lines were met within 1.4%, and nine in ten within 7%; the line of largest area was the one that is measured strongest in 8 of 10 crystals (whose spectra we took from memory), and no efficiency was set against a measured one."}, "notes": ["Strongest means of largest area. Widths aren't calculated, and a narrow line may stand taller.", "Only a few kinds of bond are examined in naming a mode's motion, so it may also stretch others.", "The values leave out spin–orbit coupling.", "The remaining notes are on the crystal's structure and ground state.", "The gap of a halide in r²SCAN is typically 25 to 35% too narrow, by our tests."], "caution": "Some of these results are doubtful; see the notes after them.", "structure": {"cell": {"a": 8.756}, "sites": [["Sr", "4a", 0, 0, 0], ["Sn", "4b", 0.5, 0.5, 0.5], ["F", "24e", 0.275, 0, 0]], "relaxed_in": "r²SCAN", "starting_structure": "a calculated one, made by putting other elements into a structure from the Materials Project or the Crystallography Open Database and relaxing it with the learned potential PET-OMat"}, "values": {"lines_allowed_by_symmetry": 3, "strongest_line_cm-1": 615, "strongest_line_percent_of_area": 65, "strongest_line_efficiency_1e-9_per_cm_per_sr": 30, "total_efficiency_1e-9_per_cm_per_sr": 46, "lines": [{"frequency_cm-1": 228, "symmetry": "T2g", "area_percent_of_strongest": 18, "kinetic_energy_and_motion": "F 100%; bends SnF₆ groups"}, {"frequency_cm-1": 488, "symmetry": "Eg", "area_percent_of_strongest": 35, "kinetic_energy_and_motion": "F 100%; stretches Sn–F antisymmetrically"}, {"frequency_cm-1": 615, "symmetry": "A1g", "area_percent_of_strongest": 100, "kinetic_energy_and_motion": "F 100%; stretches Sn–F symmetrically"}], "optical_modes_by_where_symmetry_allows_them": {"Raman": "A1g + Eg + T2g", "infrared": "3T1u", "neither Raman nor infrared": "T1g + T2u"}, "mean_electronic_permittivity": 1.79}, "ground_state": {"method": "r²SCAN", "program": "dft", "energy_above_hull_meV_per_atom": 16, "magnetic_order": "none"}, "notes_on_the_results": {"notes": ["In the vibration at 615 cm⁻¹, with the largest move of an atom taken as 0.1 Å, the first-order changes of length include +0.10 Å for Sn–F (1.97 Å long) and −0.10 Å for Sr–F (2.41 Å long).", "The lowest frequency is too near zero to tell whether the crystal would distort, since for such a vibration a real one under 29 cm⁻¹ can't be told from an imaginary one.", "An imaginary mode, T1g at 13i cm⁻¹, isn't Raman-active, and so isn't among the lines.", "Its harmonic spectrum, by frozen waves, leaves it unsettled whether any mode is imaginary. The lowest came out at 13i cm⁻¹ at Γ.", "The remaining notes are on the crystal's structure and ground state.", "The crystal lies 16 meV per atom above another structure of this formula, one from our own calculations in space group P4_2/m."]}, "run_times": {"this_property": ["r²SCAN DFPT Γ-point phonons, permittivity and Born charges with their ground state (8 atoms, 4×4×4 k-mesh, further k-points of its own for the field's response): 36 s on 4 vCPUs (AMD EPYC).", "r²SCAN DFPT Raman tensors and χ⁽²⁾ with their ground state (8 atoms, 3×3×3 k-mesh, further k-points of its own for the field's response): 18 s on 16 vCPUs (Intel Xeon).", "Together these used 7.2 vCPU-minutes."]}}